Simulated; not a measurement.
{"formula": "Li2CeAgBi2", "space_group": "P-3m1", "property": "Bader charges", "method": {"name": "r²SCAN, with Bader's analysis of the density", "program": "our DFT code", "known_error": "In our tests on over 100 crystals, our DFT code's and VASP's mean charges of an element differed by 0.01 e in the median, and by about 0.3 e at most, in perchlorates, where our DFT code's match a calculation with all the electrons."}, "notes": ["A Bader charge is not an oxidation state: in a salt it's usually smaller, and in an alloy it also counts how the atoms share the space.", "Our own script averages the atoms' charges, and gives any maximum of the density on a bond between two like atoms of a non-metal or metalloid to those atoms.", "The values leave out spin–orbit coupling.", "The remaining notes are on the crystal's structure and ground state.", "r²SCAN leaves the 4f electron of trivalent Ce at the Fermi level, which can make an insulator a metal. A partly filled 4f shell has several states in r²SCAN, and a calculation can end in one that is up to 0.1 eV per atom above the lowest.", "The ground state leaves out spin–orbit coupling, which may narrow or close its gap.", "In our tests on intermetallic compounds and pnictides of trivalent Ce, HSE06 narrowed the gap in over a third, and widened it in most others. So the gap in r²SCAN can be too wide as well as too narrow.", "r²SCAN can choose the wrong magnetic order, or give one to a crystal that really has none."], "structure": {"cell": {"a": 4.723, "c": 7.458}, "sites": [["Li", "2d", "1/3", "2/3", 0.3636], ["Ce", "1a", 0, 0, 0], ["Ag", "1b", 0, 0, 0.5], ["Bi", "2d", "1/3", "2/3", 0.7509]], "relaxed_in": "r²SCAN", "starting_structure": "a calculated one, made by putting other elements into a structure from the Materials Project or the Crystallography Open Database and relaxing it with the learned potential PET-OMat"}, "values": {"mean_charges_e": {"Li": 0.86, "Ce": 1.49, "Ag": -0.27, "Bi": -1.47}, "mean_basin_volumes_Å3": {"Li": 3.8, "Ce": 24.2, "Ag": 24.9, "Bi": 43.8}}, "ground_state": {"method": "r²SCAN", "program": "our DFT code", "energy_above_hull_meV_per_atom": 25, "magnetic_order": "antiferromagnetic"}, "run_times": {"this_property": ["Our DFT code, r²SCAN single point with Bader charges (12 atoms, 378 k-points, spin-polarised): 4.8 min on 16 vCPUs (Intel Xeon)."]}}